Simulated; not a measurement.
{"formula": "LaAtBr2", "space_group": "P2_1/m", "property": "band gap", "method": {"name": "HSE06, without phonons or spin–orbit coupling, but for the values that name the coupling", "program": "dft", "known_error": "We have no test against measurement on compounds of At, and in our tests on ten ionic halides to which it gave 4 to 6 eV, HSE06 was 1.1 to 2.6 eV narrower than the measured band gap."}, "notes": ["The change that spin–orbit coupling makes to the gap is from HSE06 made self-consistent with it.", "The remaining notes are on the crystal's structure and ground state.", "Nearly all the compounds of At from which the hull is built are copies of like elements' compounds, so a missing competing phase is likelier than usual.", "Spin–orbit coupling, left out unless a result names it, is strong in At. In our r²SCAN tests it raised four astatides' formation energies by 0.2 eV per At atom, lowered KAtF₄'s by as much, and narrowed the astatides' gaps by up to 0.9 eV."], "values": {"band_gap_eV": 3.45, "gap_type": "direct", "valence_top_at": "Γ", "conduction_bottom_at": "Γ", "least_direct_gap_eV": 3.45, "band_gap_with_spin_orbit_eV": 2.73, "least_direct_gap_with_spin_orbit_eV": 2.73}, "structure": {"cell": {"a": 7.791, "b": 4.607, "c": 8.355, "beta": 114.88}, "sites": [["La", "2e", 0.1746, 0.25, 0.3391], ["At", "2e", 0.7593, 0.25, 0.9306], ["Br", "2e", 0.0987, 0.25, 0.6821], ["Br", "2e", 0.6035, 0.25, 0.4085]], "relaxed_in": "r²SCAN+rVV10", "starting_structure": "a guess, made by putting other elements into another crystal's structure, with its cell estimated from like compounds, by learned potentials and a fit to DFT's volumes"}, "ground_state": {"method": "r²SCAN+rVV10", "program": "dft", "energy_above_hull_meV_per_atom": 1, "band_gap_eV": 2.67, "band_gap_with_spin_orbit_eV": 2.04, "magnetic_order": "none"}, "run_times": {"this_property": ["HSE06 single point with band energies (8 atoms, 45 k-points, bands at 8 k-points): 30 s on 16 vCPUs (Intel Xeon).", "HSE06 single point (8 atoms, 18 k-points): 16 s on 16 vCPUs (Intel Xeon).", "HSE06+SOC single point (8 atoms, 18 k-points): 2.7 min on 16 vCPUs (AMD EPYC).", "Together these used 55 vCPU-minutes."]}}